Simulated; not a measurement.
{"formula": "Fe3Rh12Zn", "space_group": "P4/mmm", "property": "magnetic ground state among collinear orders", "method": {"name": "r²SCAN", "program": "dft", "known_error": "On metals of V to Ni other than oxides and halides in our tests, it told rightly whether a magnet has a net moment or is an antiferromagnet in 82 of 96, made strong magnets' net moments 14% too large on average, and gave moments to 13 of 22 that have no magnetic order. Its competing phases and elements may have used any of our builds. Put on one zero, their energies agreed within 0.13 meV per atom in nine of ten, but about one magnetic run in fifty ended in another state."}, "notes": ["The moments are spins alone, and a site's is that within a sphere whose radius is about 0.4 of its atom's shortest bond.", "A label such as Fe1 counts that element's sites, in the structure's order.", "r²SCAN puts the magnetic metals Cr, Fe and Co too low in energy beside many of their compounds, so one that has been made can seem unstable, most of all where that element is among its competing phases.", "Plain r²SCAN's moments in the antiferromagnetic metals that we tested were about right where the measured ones are large, but 1 to 2 μB too high where those are about 2 μB or less. Plain r²SCAN also gives moments, small or large, to many metals that have no magnetic order."], "caution": "Some of these results are doubtful; see the notes after them.", "values": {"magnetic_order": "antiferromagnetic", "kind_of_order_is_decided_in_this_method": false, "net_moment_μB_per_formula_unit": 0.0, "site_moments_μB": {"Fe1": [3.36, -3.36], "Fe2": [3.34, -3.34], "Rh1": [0.22, -0.22], "Rh3": [0.28, -0.28], "Rh4": [0.06, -0.06], "Rh5": [0.34, -0.34]}, "list_of_orders": [{"order": "the ground state's order (spins opposed in none of the Fe1–Fe1 pairs at 3.79 Å, all of the Fe1–Fe2 pairs at 3.79 Å and all of the Fe2–Fe2 pairs at 7.54 Å)", "energy_meV_per_magnetic_atom": -12.2}, {"order": "spins opposed in none of the Fe1–Fe1 pairs at 3.79 Å, half of the Fe1–Fe2 pairs at 3.79 Å and all of the Fe2–Fe2 pairs at 7.54 Å", "energy_meV_per_magnetic_atom": -11.8}, {"order": "spins opposed in none of the Fe1–Fe1 pairs at 3.79 Å, all of the Fe1–Fe2 pairs at 3.79 Å and none of the Fe2–Fe2 pairs at 7.54 Å", "energy_meV_per_magnetic_atom": -3.1}, {"order": "parallel spins", "energy_meV_per_magnetic_atom": 0}, {"order": "spins opposed in all of the Fe1–Fe1 pairs at 3.79 Å, none of the Fe1–Fe2 pairs at 3.79 Å and all of the Fe2–Fe2 pairs at 7.54 Å", "energy_meV_per_magnetic_atom": 83}]}, "structure": {"cell": {"a": 3.782, "c": 15.11}, "sites": [["Fe", "1a", 0, 0, 0], ["Fe", "2g", 0, 0, 0.2512], ["Rh", "1c", 0.5, 0.5, 0], ["Rh", "1d", 0.5, 0.5, 0.5], ["Rh", "2h", 0.5, 0.5, 0.2481], ["Rh", "4i", 0, 0.5, 0.1244], ["Rh", "4i", 0, 0.5, 0.3727], ["Zn", "1b", 0, 0, 0.5]], "relaxed_in": "r²SCAN", "starting_structure": "a calculated one from the Alexandria database"}, "ground_state": {"method": "r²SCAN", "program": "dft", "energy_above_hull_meV_per_atom": 56}, "notes_on_the_results": {"notes": ["By their coarse meshes of k-points, the list's energies can be several meV off.", "The magnetic order is undecided, since the lowest states are too close to rank with confidence. One of them has a net moment of 4.4 μB per formula unit, and the values are for another. Spins are opposed in all of the Fe1–Fe2 pairs at 3.80 Å and in none of the Fe1–Fe1 pairs at 5.35 Å. The spins form alternating (001) layers, 3.8 to 7.5 Å apart.", "This is the lowest state found from 16 collinear starts. The list's distances and energies, per Fe, are from rougher runs with fewer k-points, on the structure relaxed from parallel spins. With the two compared states relaxed and with the full k-points, this state lies 11.8 meV per Fe below parallel spins. The list leaves out further states, from +1.1 up."]}}